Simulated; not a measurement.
{"formula": "MnInTeO6", "space_group": "Pc", "property": "lattice thermal conductivity", "of": {"temperature_K": 300}, "method": {"name": "harmonic phonons by finite displacements in r²SCAN+U", "program": "Our DFT code for the forces and phonopy 4.13 for the interpolation, with our own scripts for the force constants and sums", "known_error": "In our tests of r²SCAN, 11 of 136 crystals with a measured structure had an imaginary mode, and in 7 crystals whose lowest mode was at 20i to 73i cm⁻¹, VASP's lay within 9 cm⁻¹ of it."}, "notes": ["Wavevectors q are in the reciprocal axes of the conventional cell.", "The values leave out spin–orbit coupling.", "The remaining notes are on the crystal's structure and ground state.", "In our tests on oxides, the gap in r²SCAN with a U missed measured ones by 0.5 eV on average, and was about as often too wide as too narrow.", "r²SCAN+U can choose the wrong magnetic order, or give one to a crystal that really has none.", "With a U, an order of the d orbitals can distort a crystal far more than it really does."], "caution": "Some of these results are doubtful; see the notes after them.", "structure": {"cell": {"a": 4.721, "b": 4.724, "c": 10.329, "beta": 115.04}, "sites": [["Mn", "2a", 0, 0.2396, 0], ["In", "2a", 0.3366, 0.2671, 0.3326], ["Te", "2a", 0.6701, 0.2392, 0.666], ["O", "2a", 0.016, 0.4121, 0.8322], ["O", "2a", 0.3342, 0.0458, 0.5136], ["O", "2a", 0.3824, 0.4753, 0.1626], ["O", "2a", 0.6484, 0.0468, 0.8238], ["O", "2a", 0.7286, 0.4389, 0.5169], ["O", "2a", 0.9615, 0.0546, 0.1574]], "relaxed_in": "r²SCAN+U (U = 1.7 eV on Mn)", "starting_structure": "a calculated one from the Alexandria database"}, "values": {"conductivity_W_per_m_K": null}, "ground_state": {"method": "r²SCAN+U", "program": "our DFT code", "energy_above_hull_meV_per_atom": 36, "magnetic_order": "antiferromagnetic", "kind_of_order_is_decided_in_this_method": false}, "notes_on_the_results": {"notes": ["No conductivity was calculated, since the Boltzmann equation needs every phonon to be real.", "There are imaginary modes at 2 of the 8 wavevectors that were calculated. The lowest calculated mode is 27i cm⁻¹ at q = (0, 1/2, 0). It has 58% of its kinetic energy on O, 24% on Te and 11% on In. O moves furthest. So the crystal would distort at 0 K, unless zero-point motion prevents it. Heat can make such a structure stable, which harmonic phonons can't show.", "Its d or f orbitals are ordered, and how its modes split depends on which of their states the search found.", "The remaining notes are on the crystal's structure and ground state.", "The crystal's relaxation began in space group P4_2nm with 18 atoms in the primitive cell, and didn't keep that symmetry.", "The magnetic order is undecided, since the lowest states are too close to rank with confidence.", "The gap depends on the order: in r²SCAN+U and on the same k-points, another state, with a net moment of 4.0 μB per formula unit, has a gap that is 0.05 eV narrower."]}, "run_times": {"this_property": ["Our DFT code, r²SCAN+U single point, 245 runs (spin-polarised): from 94 s (36 atoms, 144 k-points) to 5.5 min (72 atoms, 72 k-points) on 16 vCPUs (AMD EPYC), summing to 14 h.", "Our DFT code, PBEsol+U single point, 5 runs (spin-polarised): from 18 s (36 atoms, 24 k-points) to 72 s (36 atoms, 96 k-points) on 16 vCPUs (AMD EPYC), summing to 3.2 min.", "Our DFT code, PBEsol+U search for the lowest filling of the orbitals (36 atoms, 6 k-points, spin-polarised, light settings): 43 s on 4 vCPUs (AMD EPYC).", "Our DFT code, PBEsol+U relaxation (36 atoms, 54 k-points, spin-polarised, 7 steps): 1.8 min on 16 vCPUs (AMD EPYC).", "Our DFT code, PBEsol+U single point with band energies, 3 runs (18 atoms, 180 k-points, spin-polarised): from 23 s (bands at 30 k-points) to 56 s (bands at 262 k-points) on 16 vCPUs (AMD EPYC), summing to 1.9 min.", "Our DFT code, PBEsol+U DFPT permittivity and Born charges with their ground state (18 atoms, 120 k-points, further k-points of its own for the field's response, spin-polarised): 2.8 min on 16 vCPUs (AMD EPYC).", "phonopy, phonon spectrum and thermal properties from given force constants (18 atoms): 13 s on 4 vCPUs (Intel Xeon).", "phonopy, phonon density of states from given force constants (18 atoms): 5 s on 4 vCPUs (Intel Xeon).", "Together these used 225 vCPU-hours."]}}